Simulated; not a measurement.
{"formula": "CaBi2Ta2O9", "space_group": "Cmc2_1", "property": "point defect", "of": {"defect": "O vacancy", "site": ["O", "4a", 0, 0.3274, 0.4297]}, "method": {"name": "DD-RSH-CAM supercell at one k-point, with the atoms held where r²SCAN left them after a search in PBEsol, and corrected for its size", "program": "VASP 6.6.1, with our DFT code for the band gap and the permittivities, and pydefect 0.10.1 for the correction", "known_error": "Seven anion vacancies' levels were 0.2 eV from measured ones on average."}, "notes": ["Charges from +2 to 0 were calculated, in a supercell of 112 atoms whose images lie 11.0 Å apart. There, at one mean-value k-point, away from Γ, VASP relaxed eight defect structures with PBEsol, and then, with r²SCAN, the best at each charge that the defect held. A relaxation stops, often at its first step in the second functional, once it is predicted to gain under 4 meV more in the first or 8 meV in the second, and that gain is counted. One that runs out of steps may have up to 50 meV left. The size correction (after Kumagai and Oba) uses a static permittivity of 55 to 68 by axis. Of three sites it is on the one that is lowest at a charge of +2, by 0.01 and 0.72 eV in PBEsol. Its other charges were started only there, and on another site its levels may differ. Of the five sites that O has, only three were calculated.", "The remaining notes are on the crystal's structure and ground state.", "With spin–orbit coupling a gap in r²SCAN is usually too narrow, so it needn't be nearer the real one than the gap without."], "caution": "Some of these results are doubtful; see the notes after them.", "values": {"host_band_gap_eV": 5.0, "stable_charges": [2, 1, 0], "further_charges_may_be_stable": true, "transition_levels": [{"charges": "+2/+1", "above_valence_band_eV": 4.25, "below_conduction_band_eV": 0.75}, {"charges": "+1/0", "above_valence_band_eV": 4.57, "below_conduction_band_eV": 0.43}]}, "structure": {"cell": {"a": 25.101, "b": 5.435, "c": 5.491}, "sites": [["Ca", "4a", 0, 0.2447, 0], ["Bi", "8b", 0.1989, 0.2213, 0.0418], ["Ta", "8b", 0.0815, 0.2525, 0.4659], ["O", "4a", 0, 0.3274, 0.4297], ["O", "8b", 0.0615, 0.0371, 0.7342], ["O", "8b", 0.0858, 0.4483, 0.1515], ["O", "8b", 0.1543, 0.1722, 0.4522], ["O", "8b", 0.251, 0.484, 0.2635]], "relaxed_in": "r²SCAN", "starting_structure": "a measured one from the Crystallography Open Database"}, "ground_state": {"method": "r²SCAN", "program": "our DFT code", "energy_above_hull_meV_per_atom": 0, "magnetic_order": "none"}, "notes_on_the_results": {"notes": ["VASP then ran DD-RSH-CAM on four of the defect's structures and on the perfect cell, with the atoms held. Those are the states that were stable in r²SCAN or might become so, and the hybrid hasn't tested any other charge. The valence-band top is the perfect cell's highest level, moved by r²SCAN's step from its k-point to the true top, and the gap of 5.0 eV is DD-RSH-CAM's by our DFT code. These values leave out spin–orbit coupling, which narrows the ground state's gap by 0.15 eV. DD-RSH-CAM's share of exact exchange falls from 100% at short range to 19% at long range, which is the inverse of the crystal's electronic permittivity, and is half way between at 0.3 Å. Where a band edge is made of d levels whose shell isn't full, DD-RSH-CAM's gap can be far too wide: by 1 to 3 eV in the monoxides from MnO to NiO (Liu et al., 2020, J. Phys.: Condens. Matter 32, 015502). In our tests it is 0.7 eV too wide in TiO₂, whose shell is empty, and in LiCoO₂, whose cobalt has no moment, it is 6.5 eV where HSE06 gives 4.2.", "As the Fermi level rises through the gap, the defect's charge goes from +2 to +1, then 0. (+2/+1) lies 4.25 eV above the valence-band top and 0.75 eV below the conduction-band bottom. (+1/0) lies 4.57 eV above the valence-band top and 0.43 eV below the conduction-band bottom. No negative state was found to be stable in the gap.", "Counting from the valence-band top, the study from r²SCAN's energies, in HSE06's gap of 4.3 eV, has (+2/+1) at 3.69 eV; (+1/0) at 4.02 eV. That puts (+2/+1) 0.56 eV and (+1/0) 0.23 eV below HSE06's conduction-band bottom.", "At a charge of +2, its 2 nearest Ta (at first 2.10 Å away) move about 0.2 Å outwards, and its 2 nearest Ca (at first 2.36 to 2.40 Å away) move about 0.15 Å outwards. At a charge of +1, with one unpaired electron and 51% of the atoms' spin on two Ta and two O, its 2 nearest Ta (at first 2.10 Å away) move about 0.1 Å outwards, and its 2 nearest Ca (at first 2.36 to 2.40 Å away) move about 0.05 Å outwards. At a charge of 0, its 2 nearest Ta (at first 2.10 Å away) move by under 0.05 Å on average, and its 2 nearest Ca (at first 2.36 to 2.40 Å away) move by under 0.05 Å on average.", "At a charge of +1, DD-RSH-CAM leaves a force of 0.7 eV/Å, net of any in the perfect cell, on an atom, so that state might gain up to some tenths of an eV by relaxing.", "No run was made at a negative charge, since the search stops where PBEsol shows no level of the defect's own for more electrons, so such a state isn't ruled out.", "The remaining notes are on the crystal's structure and ground state.", "Learned potentials relaxed some other structures of this formula and put them higher, and DFT didn't calculate them, so one may still be lower.", "Without spin–orbit coupling, a wide gap in r²SCAN of an oxide of Bi is typically within about 10% of the measured edge of absorption."]}, "run_times": {"this_property": ["Our DFT code, r²SCAN DFPT permittivity and Born charges with their ground state (28 atoms, 36 k-points, further k-points of its own for the field's response): 3.2 min on 4 vCPUs (Intel Xeon Platinum 8488C).", "Our DFT code, RPA@r²SCAN dielectric matrix at one q-point with its ground state (28 atoms, 4 k-points, 1,562 empty bands, 150 eV screening cutoff): 82 s on 16 vCPUs (AMD EPYC).", "Our DFT code, DD-RSH-CAM single point (28 atoms, 20 k-points): 2.2 min on 16 vCPUs (AMD EPYC).", "Our DFT code, DD-RSH-CAM's screened stand-in single point with band energies (28 atoms, 20 k-points, bands at 2 k-points): 2.9 min on 16 vCPUs (AMD EPYC).", "Our DFT code, r²SCAN single point (28 atoms, 36 k-points): 22 s on 4 vCPUs (AMD EPYC).", "Our DFT code, HSE06 single point with band energies (28 atoms, 20 k-points, bands at 2 k-points): 2.3 min on 16 vCPUs (AMD EPYC).", "Our DFT code, r²SCAN single point with band energies (28 atoms, 72 k-points, bands at 4 k-points): 21 s on 16 vCPUs (AMD EPYC).", "Our DFT code, r²SCAN DFPT Γ-point phonons, permittivity and Born charges with their ground state (28 atoms, 36 k-points, further k-points of its own for the field's response): 5.5 min on 4 vCPUs (Intel Xeon 6975P-C).", "Our DFT code, r²SCAN DFPT Γ-point phonons with their ground state (28 atoms, 100 k-points): 2.7 min on 16 vCPUs (AMD EPYC).", "pydefect, finite-size charge corrections, 14 runs: 2 to 3 s each on 4 vCPUs, summing to 32 s.", "Its runs, timed or not, include those on the perfect crystal, and the semilocal search for the defect's structures."]}}